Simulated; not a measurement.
{"formula": "PrNi4B", "space_group": "P6/mmm", "property": "surface energy and work function", "of": {"face": "(0 0 0 1)", "terminations": ["PrNi2, with 3 Ni at 2.03 Å beneath it as cut", "3 Ni, with PrB2 at 1.43 Å beneath it as cut"]}, "method": {"name": "r²SCAN on a slab", "program": "our DFT code", "known_error": "In our r²SCAN tests, work functions were 0.2 eV too low on average and up to 0.7 (37 faces of 16 crystals), and five elements' mean surface energies within 21% of measurement; compounds' are untested."}, "notes": ["The slab has no spin, so any moment that Ni would take up at the face is left out.", "The surface stress is rough: in our test on one face of a metal, it went from 0.8 to 1.9 N/m with the mesh and the thickness.", "The cut breaks 27.1 Ni–Ni (2.50 Å), 27.1 Pr–Ni (3.24 Å) and 4.5 Pr–Pr (3.46 Å) bonds per nm², for the two new faces together.", "The slab's two sides differ, so its energy and stress are their means, and any pair of numbers is in the order of the terminations.", "The slab is bare and stoichiometric. A learned potential (PET-OMat) chose its cut and starting positions, from which r²SCAN relaxed it, with its middle held. A reconstruction may have been missed, and no other thickness was tried.", "The remaining notes are on the crystal's structure and ground state.", "Pr is calculated as trivalent, with its 4f electrons held in the core, so their moment and levels are left out. Its PAW file is pslibrary's, regenerated with an added f projector that was set by agreement with VASP."], "values": {"mean_surface_energy_J_per_m2": 1.8, "work_function_eV": [3.61, 4.87], "mean_tensile_surface_stress_averaged_over_directions_N_per_m": 1.3, "outer_atoms_move_out_from_slab_middle_A": [{"Pr": 0.2, "Ni": -0.1}, {"Ni": -0.08}]}, "structure": {"cell": {"a": 5.056, "c": 6.917}, "sites": [["Pr", "1a", 0, 0, 0], ["Pr", "1b", 0, 0, 0.5], ["Ni", "2c", "1/3", "2/3", 0], ["Ni", "6i", 0.5, 0, 0.2938], ["B", "2d", "1/3", "2/3", 0.5]], "relaxed_in": "r²SCAN", "starting_structure": "a calculated one from the Materials Project", "slab": {"atoms": 24, "thickness_A": 13.8, "surface_cell": {"a": 5.06, "b": 5.06, "gamma": 120.0}}}, "ground_state": {"method": "r²SCAN", "program": "our DFT code", "energy_above_hull_meV_per_atom": 0, "magnetic_order_without_4f_moments": "none"}, "run_times": {"this_property": ["The learned potential PET-OMat, first guess at the structure, which DFT may not use (12 atoms): 13 s on 4 vCPUs (Intel Xeon).", "The learned potential PET-OMat, screening and relaxations of candidate slabs, 3 runs (at most 112 atoms): from 63 s (1 face) to 2.7 min (12 faces) on 16 vCPUs (AMD EPYC), summing to 5.3 min.", "Our DFT code, r²SCAN relaxation in a fixed cell, 4 runs (cell with vacuum, 5 steps): from 22 s (24 atoms, 64 k-points) to 2.7 min (36 atoms, 48 k-points) on 16 vCPUs, summing to 6.8 min.", "Our DFT code, r²SCAN single point, 6 runs: from 16 s (24 atoms, 121 k-points, cell with vacuum) to 4.3 min (36 atoms, 88 k-points, cell with vacuum) on 16 vCPUs, summing to 12 min.", "Our DFT code, r²SCAN single point, 2 runs (12 atoms): 28 s (1,210 k-points) and 94 s (1,320 k-points) on 4 vCPUs (Intel Xeon).", "Together these used 6.7 vCPU-hours.", "These runs were for 4 cuts of its faces together."]}}